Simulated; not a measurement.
{"material": "Al₀.₄₃₇₅Ga₀.₅₆₂₅N/Al₀.₈₁₂₅Ga₀.₁₈₇₅N on AlN(0001)", "family": "junctions of wurtzite nitrides and oxides", "design": {"substrate": "AlN", "face": "0001", "first": "Al0.4375Ga0.5625N", "second": "Al0.8125Ga0.1875N"}, "junction": "Al₀.₄₃₇₅Ga₀.₅₆₂₅N/Al₀.₈₁₂₅Ga₀.₁₈₇₅N on AlN(0001)", "substrate": "AlN", "face": "0001", "method": "VASP. Each layer is strained to the substrate's lattice and relaxed in r²SCAN+rVV10. Its band edges are HSE06's, plus the shift that spin–orbit coupling gives the valence edge in r²SCAN. A superlattice of the two, relaxed in r²SCAN, lines them up. An alloy's conduction edge is the centre of its lowest unfolded valley.", "check_against_measurements": {"summary": "Against ten measured wurtzite junctions, all with GaN or ZnO as one side, changes in the barrier for holes were worse than predicting none. That comes from ScAlN on GaN, which missed a second-hand value (Jin et al., 2020, as quoted by Lonergan et al., 2026) by 0.79 eV. Our DFT code gives the same barrier within 0.01, and the cause is unchecked. Scandium was left out of these rules after that was seen. The other nine missed by 0.07 on average, where their measured barriers average only 0.11 and none is over 0.25, so they miss the bar too. Of four barriers for electrons, two came out at about half the measured value, and one at over twice it. Larger barriers are unchecked, and the gaps weren't scored.", "properties": {"barrier for electrons": {"bar": "missed, with only four measured junctions against the six needed, which were 0.18 eV off on barriers that average 0.33", "least_change_taken_as_resolved": "0.35 eV"}, "barrier for holes": {"bar": "missed, with an error in a change of 0.25 eV, or 0.09 without one junction with scandium, where predicting no change has 0.17 and the bar is half of that", "least_change_taken_as_resolved": "0.35 eV"}}, "failed": {"barrier for holes, counting one junction with scandium, which was then left out of the family": "an error in a change of 0.25 eV, against a bar of 0.09 and 0.17 for predicting no change"}}, "limits": "The atoms are at rest and the interfaces abrupt. Each layer is taken as coherent and uniform, whether or not it could be grown so. This method's gaps are mostly too small, by up to about 0.3 eV in cubic III–V compounds, 0.5 in cubic II–VI ones and 0.9 in ZnO, so it can close a narrow gap that is really open. On this polar face the layers' polarisation gives them fields. The barriers are the steps at the interfaces, without those. An alloy's small cell can split its top valence bands without any strain, which lifts its valence edge. The small cell also mixes the valleys, so the conduction edge can lie 0.3 eV above the cell's lowest level, and is then uncertain by about 0.1. The line-up is the mean over two cuts of the alloy's cell, of which the first is shown.", "definition": "A barrier is the step in energy that a carrier meets in passing from the first layer into the second, as the mean of the superlattice's two interfaces. For electrons it is the second layer's conduction edge less the first's, and for holes the first layer's valence edge less the second's.", "barriers_eV": {"HSE06": {"electrons": 0.523, "holes": 0.395}, "HSE06 with spin–orbit coupling": {"electrons": 0.523, "holes": 0.393}}, "alignment_as_calculated": "of type I, with both carriers in the first layer", "fields_along_0001_in_the_superlattices_layers_MV_per_cm": [-2.4, 2.0], "first_layer": {"material": "Al0.4375Ga0.5625N", "cell": "one special quasirandom structure of 32 atoms", "unstrained_a_by_Vegards_law_A": 3.147, "mean_strain_in_plane_percent": -1.43, "strain_along_growth_axis_percent": 0.86, "mean_tensile_stress_in_plane_GPa": -6.8, "mean_bond_lengths_A": {"Al–N": 1.88, "Ga–N": 1.931}, "band_gap_eV": {"HSE06": 4.265, "HSE06 with spin–orbit coupling": 4.265}, "HSE06_valleys_above_conduction_edge_eV": {"Γ": [0.0], "U": [1.43, 1.43, 1.43], "K": [1.84], "M": [2.42, 2.45, 2.43]}, "r2SCAN_splitting_of_top_two_valence_bands_by_strain_and_the_cells_low_symmetry_eV": 0.019, "structure_before_relaxing": {"cell_A": [[6.204, 0.0, 0.0], [-3.102, 5.373, 0.0], [0.0, 0.0, 10.266]], "symbols": ["Al", "N", "Al", "N", "Ga", "N", "Ga", "N", "Al", "N", "Al", "N", "Ga", "N", "Ga", "N", "Ga", "N", "Ga", "N", "Al", "N", "Ga", "N", "Ga", "N", "Al", "N", "Ga", "N", "Al", "N"], "positions_A": [[-0.0, 1.791, 1.283], [-0.0, 1.791, 3.208], [1.551, 0.895, 3.85], [1.551, 0.895, 0.642], [-0.0, 1.791, 6.416], [-0.0, 1.791, 8.341], [1.551, 0.895, 8.983], [1.551, 0.895, 5.775], [-1.551, 4.477, 1.283], [-1.551, 4.477, 3.208], [-0.0, 3.582, 3.85], [-0.0, 3.582, 0.642], [-1.551, 4.477, 6.416], [-1.551, 4.477, 8.341], [-0.0, 3.582, 8.983], [-0.0, 3.582, 5.775], [3.102, 1.791, 1.283], [3.102, 1.791, 3.208], [4.653, 0.895, 3.85], [4.653, 0.895, 0.642], [3.102, 1.791, 6.416], [3.102, 1.791, 8.341], [4.653, 0.895, 8.983], [4.653, 0.895, 5.775], [1.551, 4.477, 1.283], [1.551, 4.477, 3.208], [3.102, 3.582, 3.85], [3.102, 3.582, 0.642], [1.551, 4.477, 6.416], [1.551, 4.477, 8.341], [3.102, 3.582, 8.983], [3.102, 3.582, 5.775]]}, "structure_after_relaxing": {"cell_A": [[6.204, 0.0, 0.0], [-3.102, 5.373, 0.0], [0.0, 0.0, 10.266]], "symbols": ["Al", "N", "Al", "N", "Ga", "N", "Ga", "N", "Al", "N", "Al", "N", "Ga", "N", "Ga", "N", "Ga", "N", "Ga", "N", "Al", "N", "Ga", "N", "Ga", "N", "Al", "N", "Ga", "N", "Al", "N"], "positions_A": [[0.005, 1.791, 1.303], [0.034, 1.807, 3.194], [1.549, 0.892, 3.833], [1.519, 0.875, 0.686], [0.009, 1.795, 6.4], [0.004, 1.795, 8.335], [1.555, 0.895, 8.999], [1.586, 0.912, 5.727], [-1.558, 4.476, 1.301], [-1.557, 4.477, 3.206], [-0.006, 3.58, 3.819], [-0.035, 3.564, 0.699], [-1.551, 4.477, 6.401], [-1.583, 4.459, 8.347], [-0.006, 3.583, 9.014], [-0.003, 3.583, 5.703], [3.1, 1.8, 1.299], [3.069, 1.814, 3.239], [4.655, 0.899, 3.855], [4.686, 0.917, 0.667], [3.093, 1.796, 6.402], [3.094, 1.831, 8.302], [4.646, 0.901, 8.983], [4.619, 0.913, 5.798], [1.562, 4.473, 1.297], [1.558, 4.439, 3.243], [3.109, 3.583, 3.849], [3.141, 3.601, 0.603], [1.551, 4.466, 6.41], [1.579, 4.454, 8.363], [3.105, 3.577, 8.979], [3.104, 3.543, 5.734]]}}, "second_layer": {"material": "Al0.8125Ga0.1875N", "cell": "one special quasirandom structure of 32 atoms", "unstrained_a_by_Vegards_law_A": 3.117, "mean_strain_in_plane_percent": -0.48, "strain_along_growth_axis_percent": 0.36, "mean_tensile_stress_in_plane_GPa": -2.2, "mean_bond_lengths_A": {"Al–N": 1.886, "Ga–N": 1.936}, "band_gap_eV": {"HSE06": 5.183, "HSE06 with spin–orbit coupling": 5.18}, "HSE06_valleys_above_conduction_edge_eV": {"Γ": [0.0], "U": [0.96, 0.95, 0.95], "K": [1.15], "M": [1.86, 1.8, 1.8]}, "r2SCAN_splitting_of_top_two_valence_bands_by_strain_and_the_cells_low_symmetry_eV": 0.014, "structure_before_relaxing": {"cell_A": [[6.204, 0.0, 0.0], [-3.102, 5.373, 0.0], [0.0, 0.0, 10.049]], "symbols": ["Al", "N", "Al", "N", "Al", "N", "Al", "N", "Al", "N", "Al", "N", "Al", "N", "Ga", "N", "Ga", "N", "Al", "N", "Al", "N", "Al", "N", "Ga", "N", "Al", "N", "Al", "N", "Al", "N"], "positions_A": [[-0.0, 1.791, 1.256], [-0.0, 1.791, 3.14], [1.551, 0.895, 3.768], [1.551, 0.895, 0.628], [-0.0, 1.791, 6.281], [-0.0, 1.791, 8.165], [1.551, 0.895, 8.793], [1.551, 0.895, 5.653], [-1.551, 4.477, 1.256], [-1.551, 4.477, 3.14], [-0.0, 3.582, 3.768], [-0.0, 3.582, 0.628], [-1.551, 4.477, 6.281], [-1.551, 4.477, 8.165], [-0.0, 3.582, 8.793], [-0.0, 3.582, 5.653], [3.102, 1.791, 1.256], [3.102, 1.791, 3.14], [4.653, 0.895, 3.768], [4.653, 0.895, 0.628], [3.102, 1.791, 6.281], [3.102, 1.791, 8.165], [4.653, 0.895, 8.793], [4.653, 0.895, 5.653], [1.551, 4.477, 1.256], [1.551, 4.477, 3.14], [3.102, 3.582, 3.768], [3.102, 3.582, 0.628], [1.551, 4.477, 6.281], [1.551, 4.477, 8.165], [3.102, 3.582, 8.793], [3.102, 3.582, 5.653]]}, "structure_after_relaxing": {"cell_A": [[6.204, 0.0, 0.0], [-3.102, 5.373, 0.0], [0.0, 0.0, 10.056]], "symbols": ["Al", "N", "Al", "N", "Al", "N", "Al", "N", "Al", "N", "Al", "N", "Al", "N", "Ga", "N", "Ga", "N", "Al", "N", "Al", "N", "Al", "N", "Ga", "N", "Al", "N", "Al", "N", "Al", "N"], "positions_A": [[0.002, 1.785, 1.258], [-0.001, 1.787, 3.159], [1.547, 0.893, 3.771], [1.517, 0.876, 0.622], [0.001, 1.789, 6.264], [0.003, 1.753, 8.15], [1.548, 0.894, 8.776], [1.551, 0.895, 5.663], [-1.556, 4.482, 1.258], [-1.555, 4.479, 3.159], [-0.006, 3.578, 3.767], [-0.032, 3.563, 0.682], [-1.552, 4.479, 6.264], [-1.583, 4.499, 8.15], [-0.003, 3.58, 8.783], [-0.003, 3.58, 5.667], [3.103, 1.792, 1.252], [3.103, 1.791, 3.209], [4.657, 0.9, 3.784], [4.688, 0.916, 0.598], [3.1, 1.79, 6.272], [3.098, 1.789, 8.176], [4.654, 0.897, 8.762], [4.652, 0.899, 5.674], [1.559, 4.482, 1.266], [1.554, 4.479, 3.22], [3.108, 3.583, 3.784], [3.137, 3.602, 0.598], [1.551, 4.477, 6.26], [1.581, 4.495, 8.153], [3.104, 3.582, 8.762], [3.104, 3.58, 5.674]]}}, "superlattice_before_relaxing": {"cell_A": [[6.204, 0.0, 0.0], [-3.102, 5.373, 0.0], [0.0, 0.0, 30.483]], "symbols": ["Al", "N", "Al", "N", "Ga", "N", "Ga", "N", "Al", "N", "Al", "N", "Ga", "N", "Ga", "N", "Ga", "N", "Ga", "N", "Al", "N", "Ga", "N", "Ga", "N", "Al", "N", "Ga", "N", "Al", "N", "Al", "N", "Al", "N", "Al", "N", "Al", "N", "Ga", "N", "Ga", "N", "Ga", "N", "Al", "N", "Al", "N", "Al", "N", "Al", "N", "Al", "N", "Al", "N", "Al", "N", "Al", "N", "Ga", "N", "Ga", "N", "Al", "N", "Al", "N", "Al", "N", "Ga", "N", "Al", "N", "Al", "N", "Al", "N", "Al", "N", "Al", "N", "Al", "N", "Al", "N", "Ga", "N", "Al", "N", "Ga", "N", "Al", "N"], "positions_A": [[0.005, 1.791, 1.303], [0.034, 1.807, 3.194], [1.549, 0.892, 3.833], [1.519, 0.875, 0.686], [0.009, 1.795, 6.4], [0.004, 1.795, 8.335], [1.555, 0.895, 8.999], [1.586, 0.912, 5.727], [-1.558, 4.476, 1.301], [-1.557, 4.477, 3.206], [-0.006, 3.58, 3.819], [-0.035, 3.564, 0.699], [-1.551, 4.477, 6.401], [-1.583, 4.459, 8.347], [-0.006, 3.583, 9.014], [-0.003, 3.583, 5.703], [3.1, 1.8, 1.299], [3.069, 1.814, 3.239], [4.655, 0.899, 3.855], [4.686, 0.917, 0.667], [3.093, 1.796, 6.402], [3.094, 1.831, 8.302], [4.646, 0.901, 8.983], [4.619, 0.913, 5.798], [1.562, 4.473, 1.297], [1.558, 4.439, 3.243], [3.109, 3.583, 3.849], [3.141, 3.601, 0.603], [1.551, 4.466, 6.41], [1.579, 4.454, 8.363], [3.105, 3.577, 8.979], [3.104, 3.543, 5.734], [0.005, 1.791, 11.569], [0.034, 1.807, 13.46], [1.549, 0.892, 14.099], [1.519, 0.875, 10.952], [-1.558, 4.476, 11.567], [-1.557, 4.477, 13.472], [-0.006, 3.58, 14.085], [-0.035, 3.564, 10.965], [3.1, 1.8, 11.565], [3.069, 1.814, 13.505], [4.655, 0.899, 14.121], [4.686, 0.917, 10.933], [1.562, 4.473, 11.563], [1.558, 4.439, 13.509], [3.109, 3.583, 14.115], [3.141, 3.601, 10.869], [0.002, 1.785, 16.657], [-0.001, 1.787, 18.558], [1.547, 0.893, 19.17], [1.517, 0.876, 16.021], [0.001, 1.789, 21.663], [0.003, 1.753, 23.549], [1.548, 0.894, 24.175], [1.551, 0.895, 21.062], [-1.556, 4.482, 16.657], [-1.555, 4.479, 18.558], [-0.006, 3.578, 19.166], [-0.032, 3.563, 16.081], [-1.552, 4.479, 21.663], [-1.583, 4.499, 23.549], [-0.003, 3.58, 24.183], [-0.003, 3.58, 21.066], [3.103, 1.792, 16.651], [3.103, 1.791, 18.608], [4.657, 0.9, 19.183], [4.688, 0.916, 15.997], [3.1, 1.79, 21.671], [3.098, 1.789, 23.575], [4.654, 0.897, 24.162], [4.652, 0.899, 21.073], [1.559, 4.482, 16.665], [1.554, 4.479, 18.619], [3.108, 3.583, 19.183], [3.137, 3.602, 15.997], [1.551, 4.477, 21.659], [1.581, 4.495, 23.552], [3.104, 3.582, 24.162], [3.104, 3.58, 21.073], [0.002, 1.785, 26.712], [-0.001, 1.787, 28.614], [1.547, 0.893, 29.225], [1.517, 0.876, 26.077], [-1.556, 4.482, 26.712], [-1.555, 4.479, 28.614], [-0.006, 3.578, 29.222], [-0.032, 3.563, 26.136], [3.103, 1.792, 26.706], [3.103, 1.791, 28.664], [4.657, 0.9, 29.239], [4.688, 0.916, 26.053], [1.559, 4.482, 26.72], [1.554, 4.479, 28.675], [3.108, 3.583, 29.239], [3.137, 3.602, 26.053]]}, "superlattice_after_relaxing": {"cell_A": [[6.204, 0.0, 0.0], [-3.102, 5.373, 0.0], [0.0, 0.0, 30.483]], "symbols": ["Al", "N", "Al", "N", "Ga", "N", "Ga", "N", "Al", "N", "Al", "N", "Ga", "N", "Ga", "N", "Ga", "N", "Ga", "N", "Al", "N", "Ga", "N", "Ga", "N", "Al", "N", "Ga", "N", "Al", "N", "Al", "N", "Al", "N", "Al", "N", "Al", "N", "Ga", "N", "Ga", "N", "Ga", "N", "Al", "N", "Al", "N", "Al", "N", "Al", "N", "Al", "N", "Al", "N", "Al", "N", "Al", "N", "Ga", "N", "Ga", "N", "Al", "N", "Al", "N", "Al", "N", "Ga", "N", "Al", "N", "Al", "N", "Al", "N", "Al", "N", "Al", "N", "Al", "N", "Al", "N", "Ga", "N", "Al", "N", "Ga", "N", "Al", "N"], "positions_A": [[0.006, 1.793, 1.289], [0.037, 1.809, 3.187], [1.55, 0.893, 3.826], [1.514, 0.872, 0.655], [0.01, 1.794, 6.395], [0.004, 1.794, 8.336], [1.556, 0.895, 8.996], [1.586, 0.913, 5.725], [-1.549, 4.479, 1.297], [-1.551, 4.479, 3.204], [-0.005, 3.58, 3.816], [-0.039, 3.562, 0.655], [-1.552, 4.477, 6.392], [-1.585, 4.459, 8.346], [-0.006, 3.584, 9.005], [-0.002, 3.582, 5.704], [3.099, 1.792, 1.289], [3.07, 1.811, 3.234], [4.657, 0.9, 3.847], [4.691, 0.917, 0.651], [3.094, 1.797, 6.395], [3.095, 1.831, 8.303], [4.645, 0.9, 8.984], [4.62, 0.914, 5.797], [1.551, 4.474, 1.291], [1.555, 4.44, 3.242], [3.111, 3.583, 3.833], [3.143, 3.605, 0.643], [1.554, 4.466, 6.403], [1.581, 4.454, 8.363], [3.105, 3.576, 8.98], [3.105, 3.542, 5.726], [0.005, 1.794, 11.566], [0.037, 1.811, 13.458], [1.541, 0.888, 14.104], [1.519, 0.874, 10.956], [-1.556, 4.475, 11.565], [-1.554, 4.476, 13.473], [-0.011, 3.577, 14.1], [-0.036, 3.564, 10.962], [3.098, 1.799, 11.574], [3.066, 1.812, 13.525], [4.662, 0.9, 14.116], [4.685, 0.917, 10.942], [1.558, 4.47, 11.566], [1.552, 4.435, 13.521], [3.111, 3.588, 14.113], [3.14, 3.599, 10.877], [0.008, 1.796, 16.656], [0.004, 1.794, 18.554], [1.547, 0.893, 19.171], [1.512, 0.873, 16.006], [0.002, 1.789, 21.665], [0.002, 1.752, 23.549], [1.549, 0.894, 24.18], [1.551, 0.895, 21.06], [-1.549, 4.478, 16.645], [-1.55, 4.478, 18.548], [-0.005, 3.58, 19.175], [-0.039, 3.56, 16.004], [-1.552, 4.48, 21.667], [-1.583, 4.499, 23.55], [-0.002, 3.58, 24.188], [-0.003, 3.581, 21.068], [3.092, 1.794, 16.658], [3.1, 1.793, 18.609], [4.658, 0.9, 19.176], [4.688, 0.915, 16.056], [3.101, 1.79, 21.672], [3.099, 1.789, 23.574], [4.655, 0.897, 24.17], [4.654, 0.898, 21.066], [1.547, 4.467, 16.66], [1.551, 4.475, 18.613], [3.109, 3.585, 19.182], [3.138, 3.604, 15.997], [1.553, 4.479, 21.662], [1.582, 4.496, 23.553], [3.104, 3.582, 24.17], [3.106, 3.581, 21.07], [0.003, 1.785, 26.721], [0.001, 1.788, 28.619], [1.542, 0.889, 29.243], [1.517, 0.877, 26.078], [-1.555, 4.483, 26.719], [-1.552, 4.48, 28.615], [-0.011, 3.577, 29.238], [-0.032, 3.563, 26.139], [3.102, 1.791, 26.721], [3.101, 1.79, 28.68], [4.661, 0.901, 29.25], [4.688, 0.916, 26.059], [1.558, 4.482, 26.732], [1.551, 4.478, 28.687], [3.112, 3.587, 29.246], [3.137, 3.602, 26.059]]}, "run_times": ["r²SCAN+rVV10 relaxation of a strained layer in VASP, 2 runs (32 atoms): 638 to 1,383 s each on 16 vCPUs (AMD EPYC, Intel Xeon).", "r²SCAN and HSE06 levels of a strained layer in VASP, 2 runs (32 atoms): 1,143 to 2,197 s each on 16 vCPUs (AMD EPYC).", "r²SCAN levels of a strained layer, without and with spin–orbit coupling, in VASP, 2 runs (32 atoms): 364 to 943 s each on 16 vCPUs (AMD EPYC, Intel Xeon).", "r²SCAN relaxation of the superlattice in VASP, 2 runs (96 atoms): 802 to 833 s each on 60 vCPUs (AMD EPYC)."]}